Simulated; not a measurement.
{"formula": "Rh2GaAl", "space_group": "Pmma", "property": "plasma frequency and Fermi velocity", "method": {"name": "r²SCAN", "program": "The DFT code and BoltzTraP2 26.3.1", "known_error": "In our tests on 28 metals, its plasma frequencies missed the measured ones by 13% in the median and were mostly too high, most of all in the magnets Fe and FeSn, at 1.7 and 2.6 times the measured."}, "notes": ["BoltzTraP2 interpolated the bands from 2112 irreducible k-points. The sums over the Fermi surface are at 300 K, without spin–orbit coupling. The plasma frequency is Drude's, unscreened. All electrons are taken to have one mean free path λ, which isn't calculated. Correlations that make electrons heavier are left out."], "structure": {"cell": {"a": 4.222, "b": 2.989, "c": 8.466}, "sites": [["Rh", "2e", 0.25, 0, 0.1234], ["Rh", "2e", 0.25, 0, 0.6263], ["Ga", "2f", 0.25, 0.5, 0.3727], ["Al", "2f", 0.25, 0.5, 0.8765]], "relaxed_in": "r²SCAN", "starting_structure": "a calculated one from the Alexandria database"}, "values": {"plasma_frequency_eV": 4.75, "rms_fermi_velocity_1e5_m_per_s": 6.8, "resistivity_times_mean_free_path_1e-16_ohm_m2": 17.1, "lowest_plasma_frequency_eV": 4.56, "highest_plasma_frequency_eV": 4.95, "resistivity_times_mean_free_path_along_best_axis_1e-16_ohm_m2": 15.7, "resistivity_times_mean_free_path_along_worst_axis_1e-16_ohm_m2": 18.6}, "ground_state": {"method": "r²SCAN", "program": "dft", "energy_above_hull_meV_per_atom": 0, "magnetic_order": "none"}, "notes_on_the_results": {"notes": ["The plasma frequency is 4.95 eV along a, 4.73 along b and 4.56 along c, with a root mean square of 4.75. On their own k-mesh, these sums have 0.25 states per eV and atom at the Fermi level.", "The resistivity times λ is 15.7 × 10⁻¹⁶ Ω m² along a, 17.1 along b and 18.6 along c, with a harmonic mean of 17.1."]}, "run_times": {"this_property": ["r²SCAN single point with band energies (8 atoms, 420 k-points, bands at 130 k-points): 26 s on 4 vCPUs (Intel Xeon).", "r²SCAN single point with band energies, 7 runs (8 atoms, 420 k-points): from 6 s (bands at 320 k-points) to 16 s (bands at 1,056 k-points) on 16 vCPUs, summing to 80 s.", "BoltzTraP2, band interpolation and Boltzmann transport, 4 runs (8 atoms, 6 bands): from 12 s (130 irreducible k-points) to 33 s (2,112 irreducible k-points) on 4 vCPUs, summing to 77 s.", "Together these used 28 vCPU-minutes."]}}